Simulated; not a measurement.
{"formula": "CrTa2O6", "space_group": "P2_1/c", "property": "dielectric response", "method": {"name": "r²SCAN+U (U = 1 eV on Cr) finite displacements for the vibrations and the Born charges, by forces and Berry phases, and HSE06 perturbation theory for the electronic permittivity, at 0 K, in its magnetic order", "program": "dft", "known_error": "In our tests of this method on magnetic insulators in which HSE06 gave a value, most of them with a U, the electronic permittivity was typically 5% from the measured one (12 crystals, whose mean errors reached 10%), and the static one typically 7% (15, many measured at room temperature, whose mean errors reached 21%)."}, "notes": ["Perturbation theory here doesn't take r²SCAN with spin, so the electronic permittivity is HSE06's, on the same structure.", "The indices and the reflectance, at normal incidence, hold well below the gap and above the vibrations, and the polarisability is by Clausius and Mossotti's relation. A single permittivity is a mean over directions, and the single index and the reflectance follow from the mean electronic permittivity. The principal indices are listed lowest first, and the birefringence is their spread.", "Tensors have x along a and y in the plane of a and b, and a Born tensor is that of the atom at its site's listed position, with a row for each direction of the field. An element's sites are numbered in the structure's order.", "The listed frequencies are harmonic, at Γ and transverse, with each degenerate set given once. Stability away from Γ wasn't calculated.", "The values leave out spin–orbit coupling.", "The remaining notes are on the crystal's structure and ground state.", "In our tests on oxides, the gap in r²SCAN with a U missed measured ones by 0.5 eV on average, and was about as often too wide as too narrow.", "r²SCAN+U can choose the wrong magnetic order, or give one to a crystal that really has none."], "caution": "Some of these results are doubtful; see the notes after them.", "structure": {"cell": {"a": 4.748, "b": 4.756, "c": 10.319, "beta": 116.14}, "sites": [["Cr", "2a", 0, 0, 0], ["Ta", "4e", 0.3322, 0.0163, 0.3326], ["O", "4e", 0.0266, 0.1867, 0.8264], ["O", "4e", 0.3103, 0.6893, 0.9989], ["O", "4e", 0.3913, 0.226, 0.1839]], "relaxed_in": "r²SCAN+U (U = 1 eV on Cr)", "starting_structure": "a calculated one from the Materials Project"}, "values": {"static_permittivity": 31.3, "electronic_permittivity": 5.63, "ionic_permittivity": 25.6, "refractive_index": 2.37, "principal_refractive_indices": [2.346, 2.381, 2.389], "birefringence": 0.043, "reflectance_below_the_gap": 0.166, "electronic_polarisability_Å3_per_formula_unit": 15.1, "static_permittivity_tensor": [[31.9, 0, -2.6], [0, 33.1, 0], [-2.6, 0, 28.8]], "electronic_permittivity_tensor": [[5.64, 0, 0.07], [0, 5.71, 0], [0.07, 0, 5.54]], "born_charges_e": [{"site": "Cr", "mean": 2.27, "tensor": [[2.22, -0.09, -0.24], [-0.03, 2.22, -0.59], [-0.38, -0.41, 2.36]]}, {"site": "Ta", "mean": 7.57, "tensor": [[7.43, -0.89, -0.3], [-0.98, 7.53, 0.24], [-0.38, 0.02, 7.75]]}, {"site": "O1", "mean": -3.0, "tensor": [[-3.31, -1.98, -0.78], [-1.7, -3.0, -0.51], [-0.48, -0.5, -2.69]]}, {"site": "O2", "mean": -2.58, "tensor": [[-2.0, 0.8, 0.23], [0.8, -2.0, 0.37], [-0.03, -0.07, -3.76]]}, {"site": "O3", "mean": -3.12, "tensor": [[-3.24, -1.78, 0.98], [-2.21, -3.65, 1.27], [1.08, 1.08, -2.48]]}], "infrared_active_frequencies_cm-1": [124, 138, 141, 188, 207, 208, 227, 236, 259, 261, 267, 276, 301, 304, 323, 403, 406, 425, 439, 493, 502, 538, 564, 565, 618, 649, 847], "permittivity_that_each_adds": [0.0, 0.17, 0.16, 0.78, 2.83, 3.38, 3.03, 1.51, 3.07, 1.99, 1.49, 0.07, 0.3, 0.03, 3.06, 0.06, 0.03, 0.3, 0.01, 1.07, 1.16, 0.2, 0.33, 0.41, 0.12, 0.02, 0.05], "other_optical_frequencies_cm-1": [46, 48, 129, 161, 170, 196, 227, 228, 236, 244, 316, 351, 385, 417, 435, 451, 463, 485, 561, 563, 630, 640, 644, 863], "highest_polar_longitudinal_frequency_cm-1": 880}, "ground_state": {"method": "r²SCAN+U", "program": "dft", "energy_above_hull_meV_per_atom": 22, "magnetic_order": "antiferromagnetic"}, "notes_on_the_results": {"notes": ["Of the 25.6 that the ions add to the mean permittivity, 3.38 comes from the vibration at 208 cm⁻¹ (kinetic energy 38% Cr, 34% Ta and 28% O), 3.07 from that at 259 cm⁻¹ (40% Cr, 32% O and 28% Ta) and 3.06 from that at 323 cm⁻¹ (54% O and 38% Cr). The lowest vibration that adds 0.1 or more is at 138 cm⁻¹ (45% Cr, 42% Ta and 13% O), and adds 0.17. The polar vibrations' mean frequency, weighted by what each adds and taken over inverse squares, is 249 cm⁻¹.", "The lowest optical vibration's kinetic energy is 99% Ta, and the highest one's 98% O.", "Where the gap without exact exchange is narrow or closed, as it is here, HSE06's electronic permittivity can be far off.", "The structure's symmetry forbids piezoelectricity.", "For comparison, the crystal was relaxed again and calculated wholly in PBEsol, with a U of 2.8 eV on Cr. Its volume there is 0.1% larger. Its gap on the k-mesh is then 0.73 eV. That gives a mean electronic permittivity of 7.64 and a static one of 33.2, with the lowest vibration at 46 cm⁻¹. That relaxation, and any run in PBEsol with phonons or Berry phases, count in this record's times, but not in its values.", "The remaining notes are on the crystal's structure and ground state.", "The lowest calculated mixture of competing phases rests on the fitted energy of Cr, with which that metal's compounds are usually off by 0.1 eV for each of its atoms, and seldom by over 0.3. Alloys and other metal-rich compounds of Cr are left out in r²SCAN+U, and one of them might lower the mixture."]}, "run_times": {"this_property": ["r²SCAN+U finite-difference Γ-point phonons with their ground state (18 atoms, 180 k-points, spin-polarised): 37 min on 16 vCPUs (Intel Xeon).", "r²SCAN+U single point with Berry-phase polarisation, 28 runs (18 atoms, 256 k-points, spin-polarised): 71 s to 3.0 min each on 16 vCPUs (Intel Xeon), summing to 43 min.", "HSE06 single point (18 atoms, 40 k-points, spin-polarised): 7.2 min on 16 vCPUs (Intel Xeon).", "HSE06 DFPT permittivity and Born charges with their ground state (18 atoms, 40 k-points, further k-points of its own for the field's response, spin-polarised): 11 min on 32 vCPUs (Intel Xeon).", "PBEsol+U single point, 4 runs (18 atoms, spin-polarised): from 18 s to 35 s (both of those: 48 k-points) on 4 vCPUs (Intel Xeon), summing to 1.7 min.", "PBEsol+U single point, 2 runs (18 atoms, spin-polarised): 29 s (180 k-points) and 32 s (192 k-points) on 16 vCPUs (Intel Xeon).", "PBEsol+U search for the lowest filling of the orbitals, 2 runs (18 atoms, 12 k-points, spin-polarised, light settings): 13 to 20 s each on 4 vCPUs (Intel Xeon).", "PBEsol+U relaxation (18 atoms, 100 k-points, spin-polarised, 8 steps): 41 s on 16 vCPUs (Intel Xeon).", "PBEsol+U single point with band energies, 3 runs (18 atoms, 180 k-points, spin-polarised): from 16 s (bands at 45 k-points) to 37 s (bands at 261 k-points) on 16 vCPUs, summing to 89 s.", "PBEsol+U DFPT Γ-point phonons, permittivity and Born charges with their ground state (18 atoms, 120 k-points, further k-points of its own for the field's response, spin-polarised): 5.6 min on 16 vCPUs (Intel Xeon).", "Together these used 32 vCPU-hours."]}}